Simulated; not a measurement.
{"formula": "C12H24INaO6", "space_group": "R-3", "property": "surface energy and band edges", "of": {"face": "(0 1 -1 2)", "terminations": ["2 H (out of H3C), with H (out of H2C2O) at 0.50 Å, C at 0.77 Å, C (out of HC) at 0.93 Å, H at 1.16 Å and NaO2I at 1.98 Å beneath it as cut", "H, with H at 0.14 Å, H (out of HC) at 0.50 Å, HC2O (out of H2C2O) at 0.95 Å, O at 1.25 Å, H at 1.39 Å, HC (out of H3C) at 1.52 Å and H at 1.65 Å beneath it as cut"]}, "method": {"name": "r²SCAN+rVV10 on a slab, with HSE06 for the band edges that are marked so", "program": "dft", "known_error": "In our tests on ten faces, ionisation energies were on average 0.4 eV off in HSE06 and 0.8 in r²SCAN, and up to 1.1 and 1.7 too low (MgO), and seven faces' affinities 0.3 and 0.4 eV off on average, and up to 0.9 and 1.2; the surface energy is untested."}, "notes": ["The band edges are the crystal's own, and leave out the face's states in the gap, which either side may hold.", "The cut isn't flat, but goes round some atoms.", "The cut breaks 2.6 Na–O (2.32 Å) bonds per nm², besides 5.1 H–I (3.33 Å) contacts, for the two new faces together.", "The slab's two sides differ, so its energy and stress are their means, and any pair of numbers is in the order of the terminations.", "The slab is bare and stoichiometric. A learned potential (PET-OMat) chose its cut and starting positions, from which r²SCAN+rVV10 relaxed it, with its middle held. A reconstruction may have been missed.", "The remaining notes are on the crystal's structure and ground state.", "The gap in r²SCAN+rVV10 is typically 20 to 30% too narrow, by our tests.", "With spin–orbit coupling a gap in r²SCAN+rVV10 is usually too narrow, so it needn't be nearer the real one than the gap without."], "caution": "Some of these results are doubtful; see the notes after them.", "structure": {"cell": {"a": 10.627, "c": 12.274}, "sites": [["Na", "3a", 0, 0, 0], ["H", "18f", -0.0008, 0.4863, 0.305], ["H", "18f", 0.0159, 0.8857, 0.2509], ["H", "18f", 0.0315, 0.7316, 0.2143], ["H", "18f", 0.0216, 0.7528, 0.7202], ["C", "18f", 0.0149, 0.5262, 0.3885], ["C", "18f", 0.0411, 0.2225, 0.7852], ["O", "18f", 0.0769, 0.2079, 0.8951], ["I", "3b", 0, 0, 0.5]], "relaxed_in": "r²SCAN+rVV10", "starting_structure": "a measured one from the Crystallography Open Database", "slab": {"atoms": 176, "thickness_A": 20.4, "surface_cell": {"a": 7.37, "b": 10.63, "gamma": 90.0}}}, "values": {"mean_surface_energy_J_per_m2": 0.24, "ionisation_energy_eV": [4.91, 4.94], "electron_affinity_eV": [0.04, 0.07], "ionisation_energy_hse06_eV": [5.27, 5.31], "electron_affinity_hse06_eV": [-0.45, -0.41], "filled_surface_states_above_valence_top_eV": 0.48, "empty_surface_states_below_conduction_bottom_eV": 0.68, "mean_tensile_surface_stress_averaged_over_directions_N_per_m": 0.2, "outer_atoms_move_out_from_slab_middle_A": [{"H": 0.26}, {"H": 0.11}]}, "ground_state": {"method": "r²SCAN+rVV10", "program": "dft", "energy_above_hull_meV_per_atom": 199, "magnetic_order": "none"}, "notes_on_the_results": {"notes": ["The lowest of the face's empty states lies only 0.72 eV under the lower of the two vacuum levels. If it's on that side, it may reach well outside the face.", "The values leave out spin–orbit coupling, which takes the crystal's gap from 4.87 to 4.64 eV, and can move both band edges.", "The remaining notes are on the crystal's structure and ground state.", "Its volume ends 5% smaller than in the measured structure from which it began."]}, "run_times": {"this_property": ["The learned potential PET-OMat, first guess at the structure, which DFT may not use (44 atoms): 11 s on 4 vCPUs (AMD EPYC).", "The learned potential PET-OMat, screening and relaxations of candidate slabs, 7 runs: from 9 s (at most 128 atoms) to 18 min (at most 200 atoms, 10 faces) on 16 vCPUs, summing to 54 min.", "r²SCAN+rVV10 single point, 20 runs: from 7 s (44 atoms, 30 k-points) to 17 min (220 atoms, 36 k-points, cell with vacuum) on 16 vCPUs, summing to 41 min.", "r²SCAN+rVV10 single point (44 atoms, 24 k-points): 23 s on 4 vCPUs (Intel Xeon).", "r²SCAN+rVV10 relaxation in a fixed cell, 6 runs (6 k-points, cell with vacuum): from 54 s (88 atoms, 7 steps) to 4.7 min (176 atoms, 15 steps) on 16 vCPUs (Intel Xeon), summing to 15 min.", "r²SCAN+rVV10 single point with band energies, 4 runs: from 8 s (44 atoms, 3×3×3 k-mesh, bands at 1 k-point) to 3.0 min (176 atoms, 6 k-points, bands at 17 k-points, cell with vacuum) on 16 vCPUs (Intel Xeon), summing to 5.8 min.", "HSE06 single point with band energies (44 atoms, 3×3×3 k-mesh, bands at 2 k-points): 34 s on 16 vCPUs (AMD EPYC).", "HSE06 single point, 3 runs (4 k-points, cell with vacuum): from 41 s (88 atoms) to 2.5 min (132 atoms) on 16 vCPUs, summing to 4.8 min.", "Together these used 32 vCPU-hours.", "These runs were for 5 cuts of its faces together."]}}